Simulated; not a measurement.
{"series": "Wet etching by H₂O₂, as an oxidant, with 1 further water molecule: Ge(SiH₃)–SiH₃, with H or OH on the centre", "what_changes": "the number of OH groups on the centre", "about": "These values are gathered from the members' own records, and the series may have further members that aren't given here. A pair of members is compared in the methods that have both. The methods disagree on it if two put it in opposite orders, each by more than any stated margin, and it's otherwise too close to tell if one is within that margin. Signs are counted likewise. A percentage is null where the mean size is within the margin. Agreement between methods doesn't show that they're right.", "quantities": [{"quantity": "the free-energy barrier at 25 °C, in kJ/mol, as the largest rise from the separate reactants, their complex or an intermediate", "methods_and_checks": ["Each cluster is a free molecule, whose name gives the bond that breaks after a dash, or as atoms 1 and 2 of its SMILES, and one step's rate isn't a film's etch rate. The functionals' values are def2-TZVPD single points by PySCF 2.15.1, in SMD water unless another continuum is named, on B3LYP-D4's structures, which a learned potential proposed, and with B3LYP-D4's vibrations. Any CCSD(T) is Psi4 1.11's DLPNO, with MP2's correction to the basis limit and ωB97M-V's solvation. The separate reactants are the cluster alone, and the etchant with its waters, each at 1 mol/L but for water, which is pure. Every method's barrier is along the path whose top is the lowest found by ωB97M-V, though it may start from a minimum beside that path, and every method's highest free energy is on that same path, which needn't be the lowest by the other methods. These calculations missed their check against measurements. ωB97M-V's barriers are 13 kJ/mol (17%) off on average for molecules in water, and order 49 of 53 clearly different pairs rightly, but its differences are about as far off as the measured ones are large. Against films' etch rates it's 27 kJ/mol (30%) off for Si, Ge and their compounds, and 44 (54%) too low for metals' oxides. It orders only 24 of 35 clear pairs of films rightly, and wrongly makes nitride faster than silica in dilute HF, and Ge slower than Si in H₂O₂.", "In our oxidations by peroxides, ωB97M-V is on average 14 kJ/mol (about 12% of the barrier) above CCSD(T) at 100 highest saddles whose O–O is over 1.7 Å, by up to 49, but on average level with it at 292 shorter ones. So a barrier with a long O–O is probably too high, and its choice between two mechanisms with unlike O–O lengths is unreliable.", "The products' complex is the lowest oxidised form that was found, which may lie further steps beyond the last saddle."], "members": [{"member": "GeH₂(SiH₃)–SiH₃", "note": "Oxidation in several steps.", "ωB97M-V": 140.3, "PBE0-D3(BJ)": 141.3, "r²SCAN-D4": 134.3, "LC-ωPBE-D3(BJ)": 151.7, "CCSD(T)": 151.7, "ωB97M-V in C-PCM": 151.4}, {"member": "Ge(SiH₃)(OH)₂–SiH₃", "note": "Oxidation in several steps.", "ωB97M-V": 90.2, "PBE0-D3(BJ)": 89.1, "r²SCAN-D4": 79.7, "LC-ωPBE-D3(BJ)": 120.5, "CCSD(T)": 101.2, "ωB97M-V in C-PCM": 90.1}], "agreement": {"margin": 4.0, "all methods": {"on_each_member's_sign": {"agree": 2, "disagree": 0}, "on_each_pair's_order": {"agree": 1, "disagree": 0}}, "PBE0-D3(BJ) against ωB97M-V": {"on_each_member's_sign": {"agree": 2, "disagree": 0}, "on_each_pair's_order": {"agree": 1, "disagree": 0}, "mean_difference": -0.05, "mean_absolute_difference_as_percent_of_the_mean_size": 0.9, "mean_absolute_difference_in_changes_between_members_as_percent_of_their_mean_size": 4.2}, "r²SCAN-D4 against ωB97M-V": {"on_each_member's_sign": {"agree": 2, "disagree": 0}, "on_each_pair's_order": {"agree": 1, "disagree": 0}, "mean_difference": -8.25, "mean_absolute_difference_as_percent_of_the_mean_size": 7.2, "mean_absolute_difference_in_changes_between_members_as_percent_of_their_mean_size": 9.0}, "LC-ωPBE-D3(BJ) against ωB97M-V": {"on_each_member's_sign": {"agree": 2, "disagree": 0}, "on_each_pair's_order": {"agree": 1, "disagree": 0}, "mean_difference": 20.8, "mean_absolute_difference_as_percent_of_the_mean_size": 18.1, "mean_absolute_difference_in_changes_between_members_as_percent_of_their_mean_size": 37.7}, "CCSD(T) against ωB97M-V": {"on_each_member's_sign": {"agree": 2, "disagree": 0}, "on_each_pair's_order": {"agree": 1, "disagree": 0}, "mean_difference": 11.2, "mean_absolute_difference_as_percent_of_the_mean_size": 9.7, "mean_absolute_difference_in_changes_between_members_as_percent_of_their_mean_size": 0.8}, "ωB97M-V in C-PCM against ωB97M-V": {"on_each_member's_sign": {"agree": 2, "disagree": 0}, "on_each_pair's_order": {"agree": 1, "disagree": 0}, "mean_difference": 5.5, "mean_absolute_difference_as_percent_of_the_mean_size": 4.9, "mean_absolute_difference_in_changes_between_members_as_percent_of_their_mean_size": 22.4}}}, {"quantity": "the path's highest free energy above the separate reactants at 25 °C, in kJ/mol", "methods_and_checks": ["Each cluster is a free molecule, whose name gives the bond that breaks after a dash, or as atoms 1 and 2 of its SMILES, and one step's rate isn't a film's etch rate. The functionals' values are def2-TZVPD single points by PySCF 2.15.1, in SMD water unless another continuum is named, on B3LYP-D4's structures, which a learned potential proposed, and with B3LYP-D4's vibrations. Any CCSD(T) is Psi4 1.11's DLPNO, with MP2's correction to the basis limit and ωB97M-V's solvation. The separate reactants are the cluster alone, and the etchant with its waters, each at 1 mol/L but for water, which is pure. Every method's barrier is along the path whose top is the lowest found by ωB97M-V, though it may start from a minimum beside that path, and every method's highest free energy is on that same path, which needn't be the lowest by the other methods. These calculations missed their check against measurements. ωB97M-V's barriers are 13 kJ/mol (17%) off on average for molecules in water, and order 49 of 53 clearly different pairs rightly, but its differences are about as far off as the measured ones are large. Against films' etch rates it's 27 kJ/mol (30%) off for Si, Ge and their compounds, and 44 (54%) too low for metals' oxides. It orders only 24 of 35 clear pairs of films rightly, and wrongly makes nitride faster than silica in dilute HF, and Ge slower than Si in H₂O₂.", "In our oxidations by peroxides, ωB97M-V is on average 14 kJ/mol (about 12% of the barrier) above CCSD(T) at 100 highest saddles whose O–O is over 1.7 Å, by up to 49, but on average level with it at 292 shorter ones. So a barrier with a long O–O is probably too high, and its choice between two mechanisms with unlike O–O lengths is unreliable.", "The products' complex is the lowest oxidised form that was found, which may lie further steps beyond the last saddle."], "members": [{"member": "GeH₂(SiH₃)–SiH₃", "ωB97M-V": 140.3, "PBE0-D3(BJ)": 141.3, "r²SCAN-D4": 134.3, "LC-ωPBE-D3(BJ)": 151.7, "CCSD(T)": 151.7, "ωB97M-V in C-PCM": 151.4}, {"member": "Ge(SiH₃)(OH)₂–SiH₃", "ωB97M-V": 90.2, "PBE0-D3(BJ)": 89.1, "r²SCAN-D4": 79.7, "LC-ωPBE-D3(BJ)": 120.5, "CCSD(T)": 101.2, "ωB97M-V in C-PCM": 90.1}], "agreement": {"margin": 4.0, "all methods": {"on_each_member's_sign": {"agree": 2, "disagree": 0}, "on_each_pair's_order": {"agree": 1, "disagree": 0}}, "PBE0-D3(BJ) against ωB97M-V": {"on_each_member's_sign": {"agree": 2, "disagree": 0}, "on_each_pair's_order": {"agree": 1, "disagree": 0}, "mean_difference": -0.05, "mean_absolute_difference_as_percent_of_the_mean_size": 0.9, "mean_absolute_difference_in_changes_between_members_as_percent_of_their_mean_size": 4.2}, "r²SCAN-D4 against ωB97M-V": {"on_each_member's_sign": {"agree": 2, "disagree": 0}, "on_each_pair's_order": {"agree": 1, "disagree": 0}, "mean_difference": -8.25, "mean_absolute_difference_as_percent_of_the_mean_size": 7.2, "mean_absolute_difference_in_changes_between_members_as_percent_of_their_mean_size": 9.0}, "LC-ωPBE-D3(BJ) against ωB97M-V": {"on_each_member's_sign": {"agree": 2, "disagree": 0}, "on_each_pair's_order": {"agree": 1, "disagree": 0}, "mean_difference": 20.8, "mean_absolute_difference_as_percent_of_the_mean_size": 18.1, "mean_absolute_difference_in_changes_between_members_as_percent_of_their_mean_size": 37.7}, "CCSD(T) against ωB97M-V": {"on_each_member's_sign": {"agree": 2, "disagree": 0}, "on_each_pair's_order": {"agree": 1, "disagree": 0}, "mean_difference": 11.2, "mean_absolute_difference_as_percent_of_the_mean_size": 9.7, "mean_absolute_difference_in_changes_between_members_as_percent_of_their_mean_size": 0.8}, "ωB97M-V in C-PCM against ωB97M-V": {"on_each_member's_sign": {"agree": 2, "disagree": 0}, "on_each_pair's_order": {"agree": 1, "disagree": 0}, "mean_difference": 5.5, "mean_absolute_difference_as_percent_of_the_mean_size": 4.9, "mean_absolute_difference_in_changes_between_members_as_percent_of_their_mean_size": 22.4}}}, {"quantity": "the free energy of the whole reaction with the neutral reagent, between separate molecules with no explicit water at 25 °C, in kJ/mol", "methods_and_checks": ["Each cluster is a free molecule, whose name gives the bond that breaks after a dash, or as atoms 1 and 2 of its SMILES, and one step's rate isn't a film's etch rate. The functionals' values are def2-TZVPD single points by PySCF 2.15.1, in SMD water unless another continuum is named, on B3LYP-D4's structures, which a learned potential proposed, and with B3LYP-D4's vibrations. Any CCSD(T) is Psi4 1.11's DLPNO, with MP2's correction to the basis limit and ωB97M-V's solvation. The separate reactants are the cluster alone, and the etchant with its waters, each at 1 mol/L but for water, which is pure.", "Against eight measured equilibria, ωB97M-V's net reactions are 28 kJ/mol (109%) too favourable for the four in which HF replaces a borate's OH, and 6 (47%) off on average for the rest."], "members": [{"member": "GeH₂(SiH₃)–SiH₃", "ωB97M-V": -418.4, "PBE0-D3(BJ)": -397.1, "r²SCAN-D4": -407.7, "LC-ωPBE-D3(BJ)": -411.7, "CCSD(T)": -424.4, "ωB97M-V in C-PCM": -416.4}, {"member": "Ge(SiH₃)(OH)₂–SiH₃", "ωB97M-V": -456.6, "PBE0-D3(BJ)": -434.8, "r²SCAN-D4": -448.8, "LC-ωPBE-D3(BJ)": -449.6, "CCSD(T)": -465.3, "ωB97M-V in C-PCM": -457.1}], "agreement": {"margin": 4.0, "all methods": {"on_each_member's_sign": {"agree": 2, "disagree": 0}, "on_each_pair's_order": {"agree": 1, "disagree": 0}}, "PBE0-D3(BJ) against ωB97M-V": {"on_each_member's_sign": {"agree": 2, "disagree": 0}, "on_each_pair's_order": {"agree": 1, "disagree": 0}, "mean_difference": 21.5, "mean_absolute_difference_as_percent_of_the_mean_size": 4.9, "mean_absolute_difference_in_changes_between_members_as_percent_of_their_mean_size": 1.3}, "r²SCAN-D4 against ωB97M-V": {"on_each_member's_sign": {"agree": 2, "disagree": 0}, "on_each_pair's_order": {"agree": 1, "disagree": 0}, "mean_difference": 9.25, "mean_absolute_difference_as_percent_of_the_mean_size": 2.1, "mean_absolute_difference_in_changes_between_members_as_percent_of_their_mean_size": 7.6}, "LC-ωPBE-D3(BJ) against ωB97M-V": {"on_each_member's_sign": {"agree": 2, "disagree": 0}, "on_each_pair's_order": {"agree": 1, "disagree": 0}, "mean_difference": 6.85, "mean_absolute_difference_as_percent_of_the_mean_size": 1.6, "mean_absolute_difference_in_changes_between_members_as_percent_of_their_mean_size": 0.8}, "CCSD(T) against ωB97M-V": {"on_each_member's_sign": {"agree": 2, "disagree": 0}, "on_each_pair's_order": {"agree": 1, "disagree": 0}, "mean_difference": -7.35, "mean_absolute_difference_as_percent_of_the_mean_size": 1.7, "mean_absolute_difference_in_changes_between_members_as_percent_of_their_mean_size": 7.1}, "ωB97M-V in C-PCM against ωB97M-V": {"on_each_member's_sign": {"agree": 2, "disagree": 0}, "on_each_pair's_order": {"agree": 1, "disagree": 0}, "mean_difference": 0.75, "mean_absolute_difference_as_percent_of_the_mean_size": 0.3, "mean_absolute_difference_in_changes_between_members_as_percent_of_their_mean_size": 6.5}}}]}